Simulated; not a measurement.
{"reaction": "[VOF(OH)(H₂O)₃] + H⁺ + e⁻ ⇌ [VF(OH)₂(H₂O)₃]", "what": "Reduction of V(IV) with 1 × fluoride, at a net charge of 0, to V(III), with a proton for each electron", "ligand": {"name": "fluoride", "as_a_neutral_molecule": "HF", "SMILES_without_its_movable_protons,_and_with_its_donors_numbered": "[F-:1]"}, "about": "An equilibrium in water at 25 °C and infinite dilution, of the sort that decides what wet etches, cleans and polishes dissolve and keep in solution. A complex here has one central atom, and is given in its lowest form found, with whatever number of bound waters that has. Ions and ligands are crossed to fill series, so many of these species would really precipitate, polymerise or react further, or form too slowly to be seen, and none of that is considered.", "series": ["Reduction of M(IV) with 1 × fluoride, at a net charge of 0, to M(III), with a proton for each electron", "Reduction of V(IV) with 1 × L, at a net charge of 0, to V(III), with a proton for each electron", "Reduction of V(IV) with n × fluoride, at a net charge of +1 − n, to V(III), with a proton for each electron", "Reduction of V(IV) with 1 × fluoride, at a net charge of q, to V(III), with a proton for each electron"], "method": {"solvent": "There are two models of the water, both inside a continuum. The fuller one gives each solute 12 explicit outer waters, beyond any that are bound to its centre. The other has no outer waters. The continuum has no hydrogen bonds, and hydrates small or highly charged ions too weakly, so without outer waters a reaction that neutralises charge is often too favourable by many powers of ten.", "structures": "The learned potential OrbMol-v2, with a cheap continuum and corrections from DFT, searched the number of bound waters, the donors, the protons' places, the shape and the conformation. The lowest forms were then relaxed in B3LYP-D4 by PySCF, in C-PCM water with SMD's radii, with def2-SVP on H to F, def2-TZVP on heavier atoms (less the main groups' f functions), and diffuse functions on N, chalcogens and halogens. They were ranked by their free energy in ωB97M-V, the main method, less 8 kJ/mol for each bound water, which is our estimate of its gain from outer waters. The lowest was given outer waters, as were any close second and any likely form with one or two more bound waters, which may last only among outer ones. The lowest of those was then taken, by that method and the potential's vibrations, or by DFT's own where those were in doubt. It's used in every method. The model with no outer waters uses the form from which that cluster was begun, which needn't be its own lowest. Except under its clusters, a species is described below as it is with no outer waters.", "outer_waters": "The learned potential searched about 250 arrangements of the outer waters on that form, and B3LYP-D4 relaxed the whole of the likeliest cluster in which the solute keeps its protons and ligands. Its vibrations are from one-sided differences of DFT's forces, less the potential's estimate of their anharmonic error. A solute X has the chemical potential of X(H₂O)₁₂, less that of (H₂O)₁₂ at a twelfth of the liquid's concentration. One minimum so stands for the liquid's many arrangements. Bound waters may come off as it relaxes, which leaves more than 12 outer ones, and those further ones are subtracted at water's own chemical potential. The solute's conformation isn't searched again among the waters, so it may keep an inner hydrogen bond that they would really open. A free ligand, or an ion with only water's ligands, usually has the mean of two or three independent searches. Any CCSD(T) value with outer waters is ωB97M-V's, plus what CCSD(T) changes in the reaction without them, in which each proton is for this counted as H₃O⁺ less H₂O. There is none if a species has another form among the waters.", "free_energies": "All methods share the terms for nuclear motion: a rigid rotor with B3LYP-D4's unscaled harmonic vibrations, from differences of its forces, with Grimme's free-rotor entropy for modes under about 100 cm⁻¹. Small imaginary wavenumbers, which waters' nearly free turns often give, count as real. The terms include the spin's multiplicity and the symmetry number, which for a complex and its clusters is that of its donors on the nearest ideal polyhedron, halved if it's chiral and its ligand isn't. A linear complex has the whole molecule's, if that is larger. Other forms, conformers and orbital degeneracy aren't counted. Solutes are at 1 mol/L, and water is the pure liquid.", "energies": "Final energies are single points by PySCF, in the def2-TZVPD basis with density fitting, in SMD's continuum of water at 25 °C, with SMD18's radii for Br and I and at least 2 Å for each metal. Elements past Kr have def2's scalar-relativistic core potentials, and there is no other relativity, no spin–orbit coupling and no counterpoise correction. The second continuum is C-PCM, with 1.2 times the van der Waals radii (1.32 Å for H, and at least 2.4 Å for metals) and no surface tensions. The values in a vacuum are on the same structures. There most ions with two or more negative charges don't bind their last electrons, which only the basis holds in. Open shells are unrestricted. Several fillings of the centre's open shell were tried where its levels lie close.", "water": "With outer waters, a water molecule's chemical potential is the step from (H₂O)₁₂ to (H₂O)₁₃, by the means of about 16 searches of each. Without them, it's that of one molecule in the continuum, at 55.34 mol/L.", "electrons": "The electron is at the standard hydrogen electrode, with H₂ gas at 1 bar calculated in the same method.", "properties": "Charges, spins and Wiberg's bond orders are of ωB97M-V's orbitals in SMD, in intrinsic atomic orbitals that are built on the free atoms' Hartree–Fock orbitals. The frontier levels are that calculation's too, where the lowest empty one is often a diffuse state, and the dipole is about the centre of mass.", "tests": "Of 464 species that were searched again with twice the starts, 13 came out over 14 kJ/mol lower with outer waters, which is 2.5 powers of ten in a constant, and 13 as much higher. The largest fall was 25 kJ/mol. Of 925 searches of outer waters on ions that had several, 1 ended over 25 kJ/mol above their middle one, or the lower of two. Such a stray is left out, but wouldn't be noticed in a complex with a ligand, which nearly always has only one. In 189 reactions with no outer waters, ωB97M-V/def2-QZVPPD was 2.9 kJ/mol from the main method on average (4.2% of their free energies' mean size). In 189 reactions with no outer waters, ωB97M-V by Psi4 was 0.9 kJ/mol from the main method on average (1.3% of their free energies' mean size).", "runs": "The runs below include those on rival forms, whose warnings needn't apply to the forms that are used."}, "doubts": ["Some of these results are doubtful; see the notes after them."], "results": [{"model": "with 12 outer waters", "equation": "[VOF(OH)(H₂O)₃] + H⁺ + e⁻ ⇌ [VF(OH)₂(H₂O)₃]", "known_error": "Against 76 potentials that were measured, or follow from measured constants, ωB97M-V's values with 12 outer waters were 0.20 V off on average (34% of their mean size), with a mean error of +0.12. The other methods' average misses were: PBE0-D3(BJ) 0.19, r²SCAN-D4 0.31, CCSD(T) 0.08 (on 12). Between like-charged cases that differ only in the ion or the ligand, the 104 changes were off by 35% of their measured mean size, and 96% of the 83 of 0.2 V or more had the right sign. Within one oxidation state, the 46 changes were off by 14% of their measured mean size, and 100% of the 35 of 0.2 V or more had the right sign. The check of ωB97M-V, whose marks were 0.3 V, 50% and 85%, was passed. For the 4 with this case's charges, the mean error was +0.08. For the 3 with this ion, the mean error was +0.43. Too few have this ligand to give an error for those.", "scatter": "Independent searches of one solute's outer waters scatter by about 6 kJ/mol, which here is a standard deviation of about 0.08 in the value.", "standard potential against the hydrogen electrode, in V": {"ωB97M-V": 0.68, "PBE0-D3(BJ)": 0.57, "r²SCAN-D4": 0.14}, "agreement": "The 3 methods agree in sign, and span 0.54, or 79% of ωB97M-V's value. They share the structures and the model of the water, whose errors aren't in that spread."}, {"model": "with no outer waters", "equation": "[VOF(OH)(H₂O)₃] + H⁺ + e⁻ ⇌ [VF(OH)₂(H₂O)₃]", "known_error": "Against 76 potentials that were measured, or follow from measured constants, ωB97M-V's values with no outer waters were 0.47 V off on average (83% of their mean size), with a mean error of +0.43. The other methods' average misses were: PBE0-D3(BJ) 0.36, r²SCAN-D4 0.27, LC-ωPBE-D3(BJ) 0.44, CCSD(T) 0.29 (on 12). Between like-charged cases that differ only in the ion or the ligand, the 104 changes were off by 29% of their measured mean size, and 99% of the 83 of 0.2 V or more had the right sign. Within one oxidation state, the 46 changes were off by 18% of their measured mean size, and 100% of the 35 of 0.2 V or more had the right sign. The check of ωB97M-V, whose marks were 0.3 V, 50% and 85%, was missed. For the 4 with this case's charges, the mean error was +0.25. For the 3 with this ion, the mean error was +0.51. Too few have this ligand to give an error for those.", "standard potential against the hydrogen electrode, in V": {"ωB97M-V": 0.55, "PBE0-D3(BJ)": 0.44, "r²SCAN-D4": 0.01, "LC-ωPBE-D3(BJ)": 0.53}, "agreement": "The 4 methods agree in sign, and span 0.54, or 98% of ωB97M-V's value. They share the structures and the model of the water, whose errors aren't in that spread.", "in_another_continuum": {"ωB97M-V in C-PCM": 0.57}}], "change_per_unit_of_pH_V": -0.059, "free_energy's_parts_kJ_per_mol, with H₂ as the reductant": {"ωB97M-V energy in a vacuum": -87.5, "ωB97M-V SMD solvation": 10.5, "B3LYP-D4 nuclear motion, with spin and symmetry": 23.6, "total with no outer waters": -53.4, "ωB97M-V change to the model with outer waters": -12.1, "total with 12 outer waters": -65.5}, "species": [{"species": "[VOF(OH)(H₂O)₃]", "spin": "doublet", "spins_tried": ["doublet"], "ωB97M-V_⟨S²⟩": 0.763, "coordination_number": 6, "shape": "distorted octahedral", "opposite_each_other": ["F and OH", "H₂O and H₂O", "H₂O and O"], "bonds_to_the_centre": [{"donor": "F", "B3LYP-D4_lengths_Å": [1.902], "ωB97M-V_bond_orders": [0.47]}, {"donor": "O", "B3LYP-D4_lengths_Å": [1.602], "ωB97M-V_bond_orders": [1.98]}, {"donor": "OH", "B3LYP-D4_lengths_Å": [1.901], "ωB97M-V_bond_orders": [0.62]}, {"donor": "H₂O", "B3LYP-D4_lengths_Å": [2.082, 2.085, 2.512], "ωB97M-V_bond_orders": [0.31, 0.31, 0.1]}], "ωB97M-V_charges_e": {"V": 1.45, "F": -0.68, "H₂O, on average": 0.14, "OH": -0.58, "O": -0.61}, "ωB97M-V_spin_on_the_centre": 1.09, "most_positive_proton": {"on": "O", "ωB97M-V_charge_e": 0.44, "B3LYP-D4_bond_length_Å": 0.972}, "ωB97M-V_levels_eV": {"highest filled": -9.467, "lowest empty": 0.588}, "ωB97M-V_dipole_D": 10.49, "ωB97M-V_SMD_solvation_energy_kJ_per_mol": -173.5, "B3LYP-D4_zero_point_energy_kJ_per_mol": 241.1, "symmetry_number": 1, "searched": {"relaxations by the learned potential": 132, "constitutions ranked by DFT": 7, "forms that DFT began to relax": 7}, "other_forms": [{"form": "[VOF(OH)(H₂O)₂]", "spin": "doublet", "shape": "trigonal bipyramidal", "donors": {"F": 1, "H₂O": 2, "OH": 1, "O": 1}, "free_energy_above_it_with_no_outer_waters_kJ_per_mol": {"ωB97M-V": -17.0, "PBE0-D3(BJ)": -22.1, "r²SCAN-D4": -16.9, "LC-ωPBE-D3(BJ)": -21.0}}], "B3LYP-D4_harmonic_wavenumbers_cm⁻¹": "90 95 109 129 132 148 152 177 183 197 233 248 281 304 314 346 388 430 446 463 500 545 644 671 853 996 1559 1573 1597 3734 3737 3768 3797 3806 3811 3849", "B3LYP-D4_atoms_Å": "V 0.000 0.000 0.000; F -0.522 -0.993 1.536; O -0.510 1.715 1.071; O -0.413 0.875 -1.636; O -2.502 -0.222 -0.064; O -0.148 -1.776 -1.077; O 1.593 0.085 0.146; H -2.964 0.586 -0.336; H -0.591 -1.718 -1.940; H -1.083 2.357 0.618; H -0.432 1.844 -1.607; H -2.789 -0.382 0.848; H -0.927 1.538 1.931; H -0.564 -2.517 -0.605", "forms_compared_with_outer_waters": {"about": "Each is from its own search, and as DFT left it. Their free energies are by ωB97M-V and the learned potential's vibrations, and are unsure by about 10 kJ/mol. ", "forms": [{"form": "[VOF(OH)(H₂O)₃]", "spin": "doublet", "shape": "octahedral", "donors": {"F": 1, "H₂O": 3, "OH": 1, "O": 1}, "free_energy_kJ_per_mol": 0}, {"form": "[VOF(OH)(H₂O)₂]", "spin": "doublet", "shape": "trigonal bipyramidal", "donors": {"F": 1, "H₂O": 2, "OH": 1, "O": 1}, "free_energy_kJ_per_mol": 4}]}, "its_clusters_with_outer_waters": [{"hydrogen_bonds_given_to_the_outer_waters": 7, "hydrogen_bonds_taken_from_them": 4, "ωB97M-V_charge_on_them_e": 0.22, "B3LYP-D4_bonds_to_the_centre_Å": {"F": [1.968], "O": [1.601], "OH": [1.938], "H₂O": [2.057, 2.06, 2.345]}, "ωB97M-V_chemical_potential_less_that_with_no_outer_waters_kJ_per_mol": -23.9}], "the_first_cluster's_B3LYP-D4_atoms_Å": "V 0.000 0.000 0.000; F -0.079 -0.599 1.873; O 0.989 1.725 0.542; O -0.535 0.894 -1.634; O -1.780 1.238 0.893; O -1.430 -1.413 -0.439; O 1.291 -0.836 -0.444; H -2.208 1.839 0.249; H -1.924 -1.240 -1.286; H 0.544 2.568 0.261; H 0.134 1.502 -2.008; H -2.445 1.058 1.592; H 1.281 1.851 1.488; H -2.087 -1.756 0.224; O -2.480 -0.577 -2.763; H -3.292 -0.105 -2.471; H -1.745 0.061 -2.577; O -3.284 -2.342 1.261; H -3.407 -3.304 1.279; H -2.909 -2.083 2.148; O 0.086 6.253 1.125; H -0.637 6.402 1.755; H 0.112 7.061 0.588; O -2.142 -1.269 3.441; H -1.349 -1.004 2.918; H -2.725 -0.480 3.402; O -2.560 2.656 -1.374; H -3.387 2.144 -1.511; H -1.835 2.011 -1.592; O -5.166 -0.443 0.731; H -6.072 -0.765 0.852; H -4.580 -1.230 0.867; O 1.894 2.094 3.037; H 1.963 1.161 3.361; H 1.229 2.511 3.607; O 1.972 -0.587 3.541; H 1.661 -0.894 4.406; H 1.199 -0.692 2.934; O -0.187 3.977 -0.373; H -1.129 3.805 -0.556; H -0.140 4.810 0.155; O -3.817 0.840 2.751; H -4.469 0.479 2.104; H -4.222 1.628 3.142; O -4.654 0.815 -1.665; H -5.488 0.938 -2.143; H -4.891 0.360 -0.819; O 1.209 3.006 -2.561; H 0.873 3.382 -3.388; H 0.757 3.514 -1.849"}, {"species": "[VF(OH)₂(H₂O)₃]", "spin": "triplet", "spins_tried": ["triplet"], "ωB97M-V_⟨S²⟩": 2.008, "coordination_number": 6, "shape": "octahedral", "opposite_each_other": ["F and OH", "H₂O and H₂O", "H₂O and OH"], "bonds_to_the_centre": [{"donor": "F", "B3LYP-D4_lengths_Å": [1.923], "ωB97M-V_bond_orders": [0.46]}, {"donor": "OH", "B3LYP-D4_lengths_Å": [1.882, 1.908], "ωB97M-V_bond_orders": [0.73, 0.65]}, {"donor": "H₂O", "B3LYP-D4_lengths_Å": [2.137, 2.14, 2.244], "ωB97M-V_bond_orders": [0.27, 0.27, 0.2]}], "ωB97M-V_charges_e": {"V": 1.44, "F": -0.7, "H₂O, on average": 0.14, "OH, on average": -0.57}, "ωB97M-V_spin_on_the_centre": 1.98, "most_positive_proton": {"on": "O", "ωB97M-V_charge_e": 0.434, "B3LYP-D4_bond_length_Å": 0.971}, "ωB97M-V_levels_eV": {"highest filled": -8.69, "lowest empty": 0.594}, "ωB97M-V_dipole_D": 7.48, "ωB97M-V_SMD_solvation_energy_kJ_per_mol": -163.1, "B3LYP-D4_zero_point_energy_kJ_per_mol": 265.2, "symmetry_number": 1, "searched": {"relaxations by the learned potential": 132, "constitutions ranked by DFT": 3, "forms that DFT began to relax": 7}, "other_forms": [{"form": "[VF(OH)₂(H₂O)₂]", "spin": "triplet", "shape": "trigonal bipyramidal", "donors": {"F": 1, "OH": 2, "H₂O": 2}, "free_energy_above_it_with_no_outer_waters_kJ_per_mol": {"ωB97M-V": -5.4, "PBE0-D3(BJ)": -12.0, "r²SCAN-D4": -5.7, "LC-ωPBE-D3(BJ)": -10.7}}], "B3LYP-D4_harmonic_wavenumbers_cm⁻¹": "44 94 123 126 133 145 155 162 191 207 216 222 256 305 314 333 362 383 418 447 464 524 542 574 593 609 687 698 1555 1571 1580 3747 3748 3756 3786 3795 3820 3822 3837", "B3LYP-D4_atoms_Å": "V 0.000 0.000 0.000; F 0.438 -1.629 0.923; O 1.986 0.227 -0.762; O -0.407 1.848 -0.244; O -0.482 -0.754 -1.656; O 0.865 0.738 1.935; O -1.975 -0.200 0.792; H -1.409 -1.024 -1.733; H -2.385 0.628 1.092; H 0.442 1.528 2.308; H 0.345 2.405 -0.495; H 2.175 -0.293 -1.561; H 2.698 0.012 -0.137; H -2.058 -0.820 1.535; H 0.830 0.062 2.631", "forms_compared_with_outer_waters": {"about": "Each is from its own search, and as DFT left it. Their free energies are by ωB97M-V and the learned potential's vibrations, and are unsure by about 10 kJ/mol. ", "forms": [{"form": "[VF(OH)₂(H₂O)₃]", "spin": "triplet", "shape": "octahedral", "donors": {"F": 1, "H₂O": 3, "OH": 2}, "free_energy_kJ_per_mol": 0}, {"form": "[VF(OH)₂(H₂O)₂]", "spin": "triplet", "shape": "trigonal bipyramidal", "donors": {"F": 1, "OH": 2, "H₂O": 2}, "free_energy_kJ_per_mol": 5}]}, "its_clusters_with_outer_waters": [{"hydrogen_bonds_given_to_the_outer_waters": 7, "hydrogen_bonds_taken_from_them": 7, "ωB97M-V_charge_on_them_e": -0.03, "B3LYP-D4_bonds_to_the_centre_Å": {"F": [1.97], "OH": [1.91, 1.924], "H₂O": [2.121, 2.134, 2.15]}, "ωB97M-V_chemical_potential_less_that_with_no_outer_waters_kJ_per_mol": -36.1}], "the_first_cluster's_B3LYP-D4_atoms_Å": "V 0.000 0.000 0.000; F 0.360 -1.530 1.187; O 2.070 0.137 -0.499; O -0.403 1.706 -0.791; O -0.277 -1.083 -1.549; O 0.480 1.082 1.795; O -2.044 -0.084 0.563; H -1.204 -1.160 -1.861; H -2.392 0.818 0.757; H 0.625 2.051 1.638; H 0.353 2.242 -1.070; H 2.194 -0.032 -1.462; H 2.591 -0.549 -0.003; H -2.187 -0.642 1.366; H 1.316 0.770 2.225; O 1.599 -0.123 -3.166; H 1.947 -0.758 -3.809; H 0.802 -0.550 -2.739; O 2.847 0.266 2.913; H 3.140 -0.451 2.314; H 3.506 0.968 2.804; O 1.721 2.656 -3.203; H 2.246 2.954 -3.961; H 1.680 1.675 -3.288; O 1.049 3.686 1.260; H 1.714 3.492 0.550; H 1.551 4.117 1.967; O 3.435 -3.676 -0.904; H 4.017 -3.318 -1.591; H 2.519 -3.609 -1.279; O 0.858 -3.502 -1.749; H 0.708 -3.777 -2.666; H 0.439 -2.598 -1.676; O -2.480 2.630 0.630; H -2.189 3.046 1.455; H -1.649 2.492 0.102; O -2.895 -0.998 -2.641; H -3.554 -1.105 -1.939; H -2.749 -0.021 -2.705; O -2.188 1.636 -2.796; H -2.867 2.289 -2.571; H -1.523 1.688 -2.054; O 2.999 -1.845 1.078; H 3.257 -2.538 0.420; H 2.029 -1.957 1.206; O 2.825 2.853 -0.646; H 2.697 1.900 -0.453; H 2.505 2.925 -1.576; O -1.861 -1.899 2.600; H -0.947 -1.892 2.232; H -1.779 -1.526 3.491"}], "notes_on_the_results": {"doubts": ["[VOF(OH)(H₂O)₃]: In a cluster with outer waters: It has an imaginary wavenumber of 128i cm⁻¹, which was counted as real, so it may not be a minimum."]}, "run_times": ["a search by a learned potential (OrbMol-v2, with a cheap continuum), with single points and forces by B3LYP-D4 in C-PCM water in PySCF, 2 runs (14 to 15 atoms): 135 to 195 s each on 8 vCPUs (AMD EPYC, Intel Xeon).", "relaxation of the likeliest forms by B3LYP-D4 in C-PCM water, in PySCF, 2 runs (14 to 15 atoms): 442 to 529 s each on 8 vCPUs (AMD EPYC, Intel Xeon).", "a search by a learned potential (OrbMol-v2, with a cheap continuum), with single points by B3LYP-D4 in C-PCM water in PySCF (3 atoms): 18 s on 8 vCPUs (AMD EPYC).", "relaxation of the likeliest forms by B3LYP-D4 in C-PCM water, in PySCF (3 atoms): 17 s on 4 vCPUs (AMD EPYC).", "vibrations by B3LYP-D4 in C-PCM water, in PySCF, 3 runs (2 to 11 atoms): 5 to 277 s each on 4 vCPUs (AMD EPYC).", "def2-TZVPD single points in PySCF, in four functionals in SMD water, and in ωB97M-V also in C-PCM and a vacuum, 10 runs (2 to 15 atoms): 5 to 570 s each on 4 vCPUs (AMD EPYC).", "vibrations by B3LYP-D4 in C-PCM water, in PySCF, 3 runs (12 to 15 atoms): 103 to 237 s each on 16 vCPUs (AMD EPYC, Intel Xeon).", "a search of outer waters by a learned potential (OrbMol-v2, with a cheap continuum), 4 runs (47 to 51 atoms): 661 to 1,062 s each on 32 vCPUs (AMD EPYC, Intel Xeon).", "relaxation with outer waters by B3LYP-D4 in C-PCM water, in PySCF, 4 runs (47 to 51 atoms): 959 to 1,535 s each on 16 vCPUs (AMD EPYC, Intel Xeon).", "def2-TZVPD single points in PySCF, in three functionals in SMD water, 4 runs (47 to 51 atoms): 1,283 to 1,618 s each on 16 vCPUs (AMD EPYC, Intel Xeon).", "vibrations with outer waters by B3LYP-D4 in C-PCM water, in PySCF, 6 runs (50 to 51 atoms): 1,503 to 2,540 s each on 32 vCPUs (AMD EPYC, Intel Xeon).", "relaxation by B3LYP-D4 in C-PCM water, in PySCF (2 atoms): 17 s on 4 vCPUs (AMD EPYC)."]}